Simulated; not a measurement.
{"formula": "Zn5TeSe4", "space_group": "I-4m2", "property": "Seebeck coefficient against doping and temperature", "of": {"carriers": "holes"}, "method": {"name": "Boltzmann equation at a constant relaxation time, on r²SCAN's bands with spin–orbit coupling", "program": "The DFT code and BoltzTraP2 26.3.1", "known_error": "In our only tests with gaps over 1 eV in r²SCAN, on three oxides and TiCoSb, whose gaps reach 2.2 eV, it fell short of all 14 measured coefficients, typically by a third. Our checks add no k-points between the lines that a note describes, so a value can occasionally be off by several times what they show, above all where many bands cross near an edge, as in a supercell."}, "notes": ["Each mass is that of one parabolic band with as many holes and the same conductivity or Seebeck coefficient.", "The values without an axis are for grains of all orientations side by side.", "While one sign of carrier conducts, the coefficient depends on how the relaxation time changes with energy, and not on its length. The second set of values has scattering in proportion to the density of states, which in doped crystals missed measurements by more, nearly always falling short, and sometimes had the wrong sign.", "Doping only moves the Fermi level in the static crystal's bands, which is crude at 10²¹ per cm³. Phonon drag and polarons are left out, and whether the crystal can be so doped or so heated isn't calculated.", "The remaining notes are on the crystal's structure and ground state.", "The gap in r²SCAN is typically 20 to 30% too narrow, by our tests.", "With spin–orbit coupling a gap in r²SCAN is usually too narrow, so it needn't be nearer the real one than the gap without."], "caution": "Some of these results are doubtful; see the notes after them.", "values": {"net_doping_per_cm3": [1e+18, 1e+19, 1e+20, 1e+21], "seebeck_coefficient_microvolt_per_K": {"300 K": [418, 234, 113, 64], "600 K": [582, 388, 223, 102], "900 K": [673, 476, 290, 126]}, "seebeck_coefficient_with_scattering_by_density_of_states_microvolt_per_K": {"300 K": [323, 138, 32, 39], "600 K": [453, 259, 105, 75], "900 K": [542, 350, 178, 98]}, "seebeck_coefficient_by_axis_microvolt_per_K": {"a": {"300 K": [421, 238, 117, 65], "600 K": [586, 392, 225, 103], "900 K": [675, 478, 292, 126]}, "c": {"300 K": [383, 192, 36, 55], "600 K": [512, 318, 166, 91], "900 K": [620, 426, 254, 127]}}, "conductivity_over_relaxation_time_1e18_per_ohm_m_s": {"300 K": [0.049, 0.45, 3.1, 30], "600 K": [0.034, 0.34, 3.0, 30], "900 K": [0.031, 0.31, 3.0, 29]}, "conductivity_over_relaxation_time_by_axis_1e18_per_ohm_m_s": {"a": {"300 K": [0.067, 0.62, 4.5, 44], "600 K": [0.048, 0.48, 4.4, 43], "900 K": [0.044, 0.44, 4.3, 43]}, "c": {"300 K": [0.012, 0.11, 0.42, 2.9], "600 K": [0.0055, 0.052, 0.36, 2.7], "900 K": [0.0037, 0.036, 0.31, 2.6]}}, "undoped_seebeck_coefficient_microvolt_per_K": {"900 K": -563}, "undoped_seebeck_coefficient_with_scattering_by_density_of_states_microvolt_per_K": {"900 K": -775}, "undoped_seebeck_coefficient_by_axis_microvolt_per_K": {"a": {"900 K": -458}, "c": {"900 K": -814}}, "undoped_conductivity_over_relaxation_time_1e18_per_ohm_m_s": {"900 K": 0.00084}, "undoped_conductivity_over_relaxation_time_by_axis_1e18_per_ohm_m_s": {"a": {"900 K": 0.00089}, "c": {"900 K": 0.00074}}, "undoped_carriers_of_each_sign_per_cm3": {"900 K": 3900000000000000.0}, "fermi_level_below_the_valence_band_top_eV": {"300 K": [-0.06, 0.01, 0.1, 0.3], "600 K": [-0.2, -0.08, 0.06, 0.28], "900 K": [-0.37, -0.19, 0.0, 0.27]}, "conductivity_mass_in_electron_masses": {"300 K": [0.57, 0.62, 0.9, 0.94], "600 K": [0.83, 0.84, 0.93, 0.94], "900 K": [0.92, 0.92, 0.95, 0.96]}, "seebeck_mass_in_electron_masses": {"300 K": [0.55, 0.6, 0.9, 2.2], "600 K": [0.99, 1.0, 1.3, 1.9], "900 K": [1.3, 1.4, 1.5, 1.6]}, "highest_power_factor_over_relaxation_time_1e10_W_per_m_K2_s": {"300 K": 12, "600 K": 32, "900 K": 48}, "doping_at_that_power_factor_per_cm3": {"300 K": 1e+21, "600 K": 8e+20, "900 K": 8e+20}, "seebeck_coefficient_at_that_power_factor_microvolt_per_K": {"300 K": 64, "600 K": 114, "900 K": 146}, "with_a_coefficient_of_at_least_100_microvolt_per_K": {"highest_power_factor_over_relaxation_time_1e10_W_per_m_K2_s": {"300 K": 4.8}, "doping_at_that_power_factor_per_cm3": {"300 K": 2e+20}, "seebeck_coefficient_at_that_power_factor_microvolt_per_K": {"300 K": 100}}, "gap_of_these_bands_eV": 1.37}, "structure": {"cell": {"a": 4.078, "c": 28.681}, "sites": [["Zn", "2a", 0, 0, 0], ["Zn", "4e", 0, 0, 0.1937], ["Zn", "4e", 0, 0, 0.4033], ["Te", "2c", 0, 0.5, 0.25], ["Se", "4f", 0, 0.5, 0.0483], ["Se", "4f", 0, 0.5, 0.6451]], "relaxed_in": "r²SCAN", "starting_structure": "a calculated one from the Materials Project"}, "ground_state": {"method": "r²SCAN", "program": "dft", "energy_above_hull_meV_per_atom": 15, "magnetic_order": "none"}, "notes_on_the_results": {"notes": ["The bands have a gap of 1.37 eV, against a gap of 1.58 eV without spin–orbit coupling.", "The sums count the calculated bands' states within 1.2 eV of the band edges, with BoltzTraP2's limit on the Fermi function's argument (fd._FD_XMAX) set to 60. For the second set, our script finds the mean squared velocity at each energy in bins of 0.005 meV, on up to eight randomly shifted k-meshes.", "BoltzTraP2 interpolated the bands from 212 k-points that symmetry leaves distinct, and misses further points near the edges by about 1 meV. The crystal's lattice planes lie up to 14.3 Å apart, so each k-point near a band edge was put on a line of 12 across the zone, at right angles to those planes. As a check, the sums were repeated with lines of half as many, and with a Fourier series that is smoother from one line to the next, each time with other random shifts. That changes the given tables of Seebeck coefficients and conductivities by 2% or less, with a coefficient's size taken as at least 86 μV/K and at most 500.", "The undoped values hang on the gap, and the coefficient above all on the assumption that electrons and holes have the same relaxation time. At 900 K they hold only for a perfect crystal, since a real one's defects can outnumber so few carriers. At 300 and 600 K so few carriers cross the gap that they aren't given.", "The highest power factor is sought among the dopings of 10¹⁷ to 10²¹ per cm³ that give the coefficient the carriers' own sign, and leave the Fermi level within 0.5 eV of the gap. At 300 K it is still rising at one of those limits. At 300 K its coefficient is under 100 μV/K in size, so the carriers' own conduction of heat would leave a poor thermoelectric."]}, "run_times": {"this_property": ["r²SCAN+SOC single point with band energies, 3 runs (10 atoms, 49 k-points): from 14 s (bands at 13 k-points) to 25 s (bands at 78 k-points) on 16 vCPUs (AMD EPYC), summing to 60 s.", "r²SCAN+SOC single point with band energies (10 atoms, 49 k-points, bands at 121 k-points): 3.5 min on 4 vCPUs (Intel Xeon).", "BoltzTraP2, band interpolation and Boltzmann transport, 3 runs (10 atoms, 14 bands): from 13 s (134 irreducible k-points) to 15 s (212 irreducible k-points) on 4 vCPUs (AMD EPYC), summing to 41 s.", "Together these used 33 vCPU-minutes."]}}